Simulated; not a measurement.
{"formula": "Ca3In2As4", "space_group": "Pnnm", "property": "doping limits", "method": {"name": "r²SCAN+rVV10 supercells of the charged native defects, at one k-point, corrected for their size, and set against HSE06's band edges", "program": "VASP 6.6.1, with our DFT code for the band edges and the permittivity, and pydefect 0.10.1 for the correction", "known_error": "Where two crystals' limits differed by 0.75 eV or more, the one with the lower value had reached the higher measured carrier density in 26 of 26 p-type pairs, mostly against three oxides, and 36 of 47 n-type ones, and in wide gaps the limits can be too hopeful by 0.7 eV or more."}, "notes": ["The limits are from vacancies of Ca, In and As; interstitial Ca, In and As; the antisites As on Ca, As on In, Ca on As, In on Ca, Ca on In and In on As. Net charges are in brackets, with any spin. With its electrons paired, each is taken at its usual charges, or, if it has none, at growing charges of both signs, up to one that is too great for it, and beyond 4 only as far as its ions' full charges lead. Unpaired electrons are tried where one of those states has a level for them. A listed state needn't be the defect's stable one anywhere in the gap, and at a high charge may include carriers that the host traps beside it. The supercell has 72 atoms, and its images lie 10.9 Å apart. There, at one mean-value k-point, away from Γ, VASP relaxed 100 defect structures with PBEsol, and then, with r²SCAN+rVV10, each defect's best at each charge that it held. A relaxation stops, often at its first step in the second functional, once it is predicted to gain under 4 meV more in the first or 8 meV in the second, and that gain is counted. One that runs out of steps may have up to 50 meV left. The size correction (after Kumagai and Oba) uses a static permittivity of 16 to 24 by axis.", "A limit is the Fermi level at which the first of these native defects costs nothing, and says nothing of whether a dopant dissolves or is shallow."], "caution": "The crystal's structure or ground state is in some doubt; see the notes after the results.", "structure": {"cell": {"a": 6.606, "b": 16.095, "c": 4.314}, "sites": [["Ca", "2a", 0, 0, 0], ["Ca", "4g", 0.2779, 0.1954, 0], ["In", "4g", 0.14, 0.4117, 0], ["As", "4g", 0.2289, 0.827, 0], ["As", "4g", 0.2576, 0.5708, 0]], "relaxed_in": "r²SCAN+rVV10", "starting_structure": "a calculated one from the Materials Project"}, "values": {"host_band_gap_eV": 0.88, "p_type_limit_above_valence_band_eV": -0.66, "n_type_limit_below_conduction_band_eV": -0.33, "growth_for_these_limits": "the best for each doping"}, "ground_state": {"method": "r²SCAN+rVV10", "program": "our DFT code", "energy_above_hull_meV_per_atom": 0, "magnetic_order": "none"}, "notes_on_the_results": {"notes": ["Aligned by the mean electrostatic potential, HSE06's valence-band top lies 0.13 eV below r²SCAN+rVV10's, and its conduction-band bottom 0.10 eV above r²SCAN+rVV10's, whose gap is 0.65 eV with the supercell's settings. The chemical potentials are bounded by the crystal's competing phases, calculated in our DFT code with r²SCAN+rVV10 at 0 K. Any lower form of its own formula is ignored.", "p-type limit: −0.66 eV, counted from the valence-band top into the gap, and so inside the band. Only with the Fermi level there would interstitial Ca (2+), interstitial In (3+) and As on In (2+) cost nothing. This is in the growth that favours p-type doping most, with chemical potentials, counted from the elements at 0 K, of −2.52 eV for Ca, −0.65 eV for In and −0.12 eV for As.", "In that growth, with the Fermi level at the valence-band top, the formation energies, in the order in which the donors would pin it, are 1.33 eV for interstitial Ca (2+), 1.99 eV for interstitial In (3+), 1.33 eV for As on In (2+), 2.39 eV for interstitial As (3+), 0.83 eV for In on Ca (+), 2.20 eV for interstitial In (2+, spin 1/2), 1.16 eV for As on In (+, spin 1/2), 1.37 eV for As on Ca (+), 4.66 eV for Ca on As (3+), 1.77 eV for interstitial As (+), 1.78 eV for the As vacancy (+), 4.41 eV for Ca on As (2+, spin 1/2), 2.41 eV for interstitial Ca (+, spin 1/2), 2.50 eV for interstitial In (+) and 4.33 eV for Ca on As (+). Where a defect costs more at a greater charge, by these energies it never takes that charge with the Fermi level in the gap. Interstitial Ca (2+) has 6 As at 2.93 to 3.19 Å, 4 In at 3.00 Å and 2 Ca at 3.43 Å.", "n-type limit: −0.33 eV, counted from the conduction-band bottom into the gap, and so inside the band. Only with the Fermi level there would the In vacancy (3−), Ca on In (−) and the Ca vacancy (2−) cost nothing. This is in the growth that favours n-type doping most, with chemical potentials, counted from the elements at 0 K, of −2.03 eV for Ca, −0.20 eV for In and −0.71 eV for As, in equilibrium with solid CaIn₂As₂ (structure by analogy). The limit depends on how stable solid CaIn₂As₂ really is, for which only a predicted structure was used.", "In that growth, with the Fermi level at the conduction-band bottom, the formation energies, in the order in which the acceptors would pin it, are 0.99 eV for the In vacancy (3−), 0.33 eV for Ca on In (−), 0.67 eV for the Ca vacancy (2−), 1.36 eV for the In vacancy (2−, spin 1/2), 2.21 eV for the As vacancy (3−), 1.51 eV for In on As (2−), 0.91 eV for In on Ca (−), 2.94 eV for As on Ca (3−), 3.99 eV for As on Ca (4−, spin 1/2), 5.00 eV for As on Ca (5−), 1.23 eV for the As vacancy (−), 1.37 eV for In on As (−, spin 1/2), 2.86 eV for As on Ca (2−, spin 1/2), 4.59 eV for interstitial As (3−), 5.42 eV for Ca on As (3−), 2.14 eV for interstitial As (−), 5.12 eV for Ca on As (2−, spin 1/2), 2.79 eV for As on Ca (−) and 4.04 eV for Ca on As (−). Where a defect costs more at a greater charge, by these energies it never takes that charge with the Fermi level in the gap. Around the In vacancy (3−), its 4 nearest As (at first 2.64 to 2.69 Å away) move about 0.15 Å outwards.", "The As vacancy (3+), the As vacancy (2+), interstitial As (2+), As on Ca (3+), As on Ca (2+), Ca on As (5+) and Ca on As (4+) are left out, since each doesn't hold that charge here, and takes electrons from the valence band or from distant atoms. The As vacancy (2−) and interstitial As (2−) are left out, since each doesn't hold that charge here, and gives electrons to the conduction band or to distant atoms. Whether a defect holds a charge was tested only in PBEsol or r²SCAN, so a state that is left out might be held with the Fermi level between r²SCAN's band edge and HSE06's. Both limits lie beyond r²SCAN's own band edges, so such a state could pin the Fermi level sooner. A hole or an electron in a wide orbital that is made of a band's own states is taken to move with that band's edge from r²SCAN to HSE06. The formation energies above include that change, which is 0.10 eV for interstitial Ca (+, spin 1/2), 0.20 eV for interstitial As (3−), 0.20 eV for As on Ca (5−), 0.10 eV for As on Ca (4−, spin 1/2) and 0.10 eV for Ca on As (2−, spin 1/2).", "The remaining notes are on the crystal's structure and ground state.", "Learned potentials relaxed some other structures of this formula and put them higher, and DFT didn't calculate them, so one may still be lower.", "At its size, the gap in r²SCAN+rVV10 is typically 20 to 40% too narrow, by our tests, and can be under half the real one."]}, "run_times": {"this_property": ["Our DFT code, r²SCAN single point, 2 runs (18 atoms): 15 s (24 k-points) and 22 s (84 k-points) on 4 vCPUs (AMD EPYC).", "Our DFT code, r²SCAN single point with band energies (18 atoms, 48 k-points, bands at 90 k-points): 24 s on 16 vCPUs (AMD EPYC).", "Our DFT code, r²SCAN single point with band energies (18 atoms, 48 k-points, bands at 4 k-points): 20 s on 4 vCPUs (AMD EPYC).", "Our DFT code, HSE06 single point with band energies (18 atoms, 32 k-points, bands at 1 k-point): 1.9 min on 32 vCPUs (Intel Xeon).", "Our DFT code, r²SCAN single point with band energies (18 atoms, 64 k-points, bands at 4 k-points): 21 s on 4 vCPUs (AMD EPYC).", "Our DFT code, r²SCAN DFPT Γ-point phonons, permittivity and Born charges with their ground state (18 atoms, 84 k-points, further k-points of its own for the field's response): 8.8 min on 16 vCPUs (Intel Xeon).", "pydefect, finite-size charge corrections, 134 runs: 1 to 3 s each on 4 vCPUs, summing to 5.2 min.", "Its runs, timed or not, include those on the perfect crystal, and any on an element, but not those behind its hull of competing phases."]}}